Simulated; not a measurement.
{"step": "CH3CH* → CH3* + CH*", "face": "Rh(211)", "about": "Part of a network of reactions for the thermal atomic layer deposition of Rh on itself. The slab was cut from the crystal at rev-vdW-DF2's lattice (a = 3.811 Å), and is 8.4 Å thick, with its lowest 50% of atoms held. It has (111) terraces three atoms wide, between (100) steps. In rev-vdW-DF2's tests of this slab with Cl, CO and an adatom, a finer k-mesh than the energies' moved an energy of adsorption by up to 0.02 eV (1.3%), a wider cell (where the site was the same) by 0.006 eV (0.4%), and more held layers by 0.03 eV (1.7%), where the percentages are of those energies' mean size. The clean slab has no moment in rev-vdW-DF2, but r²SCAN+rVV10 has a magnetic state that is 2 meV an atom lower, which isn't used.", "method": "Plane-wave PAW DFT in our DFT code. rev-vdW-DF2 made the structures and vibrations, from starts that learned potentials proposed, and r²SCAN+rVV10, optB88-vdW and RPBE are single points on those structures. optB88-vdW is close kin to rev-vdW-DF2, so their agreement shows little, and RPBE has no dispersion, so it binds large fragments too weakly. A star marks what is adsorbed. Each fragment is alone in its cell on a clean face, where a film that grows is crowded and rough. Energies are electronic, with no zero-point energy unless they say so. The slab is Rh72, with its lowest 36 atoms held, in a cell of 1.07 nm² by 25 Å, with a dipole correction. Its k-mesh is 2×2 shifted for structures and 3×3 for energies, which are extrapolated from a Gaussian smearing of 0.2 eV. Each energy had a search for lower electronic states. rev-vdW-DF2's also tested for a magnet, and the other methods have spin only where it found one. Wavenumbers are with the slab held still, so by the reduced mass the stretch of a bond to one of its atoms is too low, by up to about half where that atom is much the lighter. Reactants and products are each at their lowest found, and apart, from runs that aren't among those timed here. Atoms count as bonded within 1.22 times the sum of their covalent radii plus 0.1 Å, and hollows of different stacking aren't told apart.", "search": "The learned potential PET-MAD began 18 scans and 40 guesses with the bonds half made, and refined the lowest, which it also tried at 24 other places. Another learned potential climbed from 32 copies of the lowest tops. DFT tried 2 of the lowest paths, and a lower one may exist. Moves between sites and conformers are taken to be faster than the step. One calculator jumped between all these structures, which is the likely cause of any warning on its trajectory's energy.", "known_errors": ["Against 15 barriers of small molecules on Ru, Rh, Ir and NiAl, derived from measurements (three are those of functionals that match molecular beams, one of them RPBE), the mean absolute error was 0.41 eV (46% of the mean size) in rev-vdW-DF2, 0.50 (55%) in r²SCAN+rVV10, 0.35 (39%) in optB88-vdW and 0.16 (18%) in RPBE. On average rev-vdW-DF2 put the 7 from the gas 0.56 eV (77%) too low, the 5 splittings on the surface 0.29 eV (31%) too low and the 3 recombinations 0.28 eV (22%) too high. In rev-vdW-DF2, 29 differences between them of over 0.2 eV (0.87 on average) were 58% off, and 86% had the right sign. So rev-vdW-DF2 missed our pass mark (0.2 eV and 25%, with differences under 50% off and 85% right in sign). RPBE met it. Trends between faces are barely tested. No measured case had a halogen, a precursor or a large ligand, or was on Mo or a silicide.", "A random 162 steps were searched again on PET-MAD alone, about three times as hard and from another seed. In rev-vdW-DF2 its top was over 0.1 eV lower (about 14% of a typical barrier) in 24, and that much higher in 11. Only 10 of the lower ones were converged saddles that lead to the products, and those were at most 0.5 eV lower.", "As a test of the program alone, VASP made r²SCAN+rVV10 single points on the same structures for 1099 steps of smaller fragments without spin. Its barriers differed from our DFT code's by a mean 0.004 eV (0.6% of their mean size), and by at most 0.03."], "outcome": "The top is a saddle that was converged on DFT's forces, with a negative curvature along its mode. DFT relaxations from its two sides gave the structures before and after it. Those could stop at 0.05 eV/Å, so either may be a shelf and no true minimum.", "top_above_the_reactants_eV": {"rev-vdW-DF2": 0.89, "r²SCAN+rVV10": 0.85, "optB88-vdW": 1.02, "RPBE": 1.12, "range": "0.27 eV, 28% of their mean size (0.17 eV without RPBE)"}, "reaction_energy_eV": {"rev-vdW-DF2": -0.39, "r²SCAN+rVV10": -0.57, "optB88-vdW": -0.22, "RPBE": -0.11, "range": "0.46 eV, 143% of their mean size (0.35 eV without RPBE)", "signs": "agree"}, "rates": {"about": "By transition-state theory, at kT/h over the highest in free energy of the top and the two sides, with no tunnelling, diffusion or count of equivalent paths. Where two fragments meet, a constant is per site, and is to be multiplied by both coverages. The adsorbate's atoms vibrate harmonically on a rigid slab, with imaginary modes and those under 50 cm⁻¹ raised to that, which understates the entropy of what is loosely bound.", "°C": [200, 300, 400], "forward": {"rev-vdW-DF2_zero_point_change_to_the_top_eV": -0.09, "rev-vdW-DF2_prefactor_over_the_top_at_300_°C_per_s": "2.1e+12", "log10_rate_constant_per_s": {"rev-vdW-DF2": [3.8, 5.3, 6.4], "r²SCAN+rVV10": [4.3, 5.7, 6.7], "optB88-vdW": [2.4, 4.2, 5.5], "RPBE": [1.4, 3.3, 4.7], "range": [2.9, 2.4, 2.0], "range_without_RPBE": [1.9, 1.5, 1.2]}}, "backward": {"rev-vdW-DF2_zero_point_change_to_the_top_eV": 0.02, "rev-vdW-DF2_prefactor_over_the_top_at_300_°C_per_s": "3.9e+12", "log10_rate_constant_per_s": {"rev-vdW-DF2": [-1.2, 1.2, 2.9], "r²SCAN+rVV10": [-2.7, 0.0, 1.8], "optB88-vdW": [-0.9, 1.5, 3.1], "RPBE": [-0.8, 1.6, 3.2], "range": [1.9, 1.6, 1.4], "range_without_RPBE": [1.8, 1.5, 1.3]}}}, "in_rev-vdW-DF2": {"apart": {"CH3CH*": "C to 2 Rh", "CH3*": "C to 2 Rh; H to 1 Rh", "CH*": "C to 4 Rh"}, "along_the_path": {"before": {"eV_against_the_top_on_the_structures_mesh": -0.91, "parting_C1–C3_Å": 1.5, "bonded": "C to 2 Rh"}, "top": {"eV_against_the_top_on_the_structures_mesh": 0.0, "parting_C1–C3_Å": 1.93, "bonded": "C to 3 Rh; C to 2 Rh"}, "after": {"eV_against_the_top_on_the_structures_mesh": -0.39, "parting_C1–C3_Å": 2.54, "bonded": "C to 3 Rh; C to 2 Rh"}}, "at_the_top": {"bonds_to_the_slab_Å": {"C1–Rh(s)": [1.99, 1.99, 2.05], "C3–Rh(s)": [2.34, 2.34]}, "own_bonds_Å": {"C1–H2": 1.1, "C3–H4": 1.12, "C3–H5": 1.12, "C3–H6": 1.09}, "bader_charge_e": -0.27, "bader_charges_e": {"C1": -0.33, "H2": 0.08, "C3": -0.2, "H4": 0.06, "H5": 0.06, "H6": 0.06}, "work_function_eV": {"clean": 5.15, "with_it": 4.67}, "d_band_centre_of_the_bonded_atoms_when_clean_eV": -1.69, "largest_move_of_a_slab_atom_Å": 0.15, "wavenumbers_cm-1": "401i 161 214 214 290 433 539 554 753 800 956 1173 1312 1342 2770 2794 2969 3073", "structure_Å": "C1 0.00 0.00 0.98; H2 -0.41 -0.50 1.87; C3 1.10 1.35 1.82; H4 2.21 1.31 1.68; H5 0.85 2.43 1.68; H6 0.83 1.01 2.82; Rh(s) -0.76 -0.93 -0.68; Rh(s) -0.44 1.73 0.10; Rh(s) 1.78 -0.08 0.10"}}, "run_times": ["a search for a fragment's poses with the learned potential PET-MAD (78 atoms): 137 s on 16 vCPUs (AMD EPYC).", "a search for a step's saddles with the learned potential PET-MAD (78 atoms): 737 s on 16 vCPUs (AMD EPYC).", "rev-vdW-DF2 search for a saddle and its ends in our DFT code, with the learned potential PET-MAD choosing the steps (78 atoms): 3,519 s on 16 vCPUs (Intel Xeon).", "rev-vdW-DF2 relaxation of a slab in our DFT code (72 atoms): 34 s on 16 vCPUs (AMD EPYC).", "rev-vdW-DF2 single point on a slab in our DFT code, with a search for lower electronic states, 3 runs (72 to 78 atoms): 25 to 706 s each on 16 vCPUs (AMD EPYC, Intel Xeon).", "r²SCAN+rVV10 single point on a slab in our DFT code, with a search for lower electronic states, 2 runs (72 to 78 atoms): 122 to 273 s each on 16 vCPUs (AMD EPYC, Intel Xeon).", "optB88-vdW single point on a slab in our DFT code, with a search for lower electronic states, 2 runs (72 to 78 atoms): 38 to 86 s each on 16 vCPUs (AMD EPYC).", "RPBE single point on a slab in our DFT code, with a search for lower electronic states, 2 runs (72 to 78 atoms): 29 to 63 s each on 16 vCPUs (AMD EPYC).", "searches for saddles and their ends with a learned potential, and not DFT (78 atoms): 20 s on one shared H100.", "rev-vdW-DF2 force constants of an adsorbate by finite differences in our DFT code (78 atoms): 997 s on 16 vCPUs (Intel Xeon)."]}